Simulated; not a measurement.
{"formula": "CaTiVO5", "space_group": "C2/c", "property": "relaxed structure and formation energy", "method": {"name": "r²SCAN+U (U = 1.4 eV on Ti and 1 eV on V)", "program": "dft", "known_error": "On oxides and halides with a U in our tests, it missed measured formation enthalpies by 0.03 eV per atom and volumes by 1% on average. Its competing phases and elements may have used any of our builds. Put on one zero, their energies agreed within 0.13 meV per atom in nine of ten, but about one magnetic run in fifty ended in another state."}, "notes": ["A learned potential took the relaxation's first steps, and DFT finished it. No distortion of lower symmetry was looked for, except any that an order of spins or orbitals brings, so the crystal may be unstable against one.", "The hull is built from a list of measured and predicted phases of these elements, in the same method. Most of those were relaxed by a learned potential and then loosely by DFT, which in a few left the potential's cell as it was.", "The energies of the metals with a U, and of O₂, F₂ and Cl₂, each have a shift that is fitted to measured formation enthalpies.", "A label such as O1 counts that element's sites, in the structure's order.", "The formation energy is relative to fcc Ca, Ti's fitted energy, V's fitted energy and O₂'s fitted energy.", "Our list of phases has no other structure of this formula, so none was compared.", "In our tests on six oxides and oxyhalides of Ti or V with one d electron, the gap in r²SCAN with a U was 0.1 to 0.7 eV too narrow in three, but about 0.8 too wide in the three whose measured gaps are only 0.1 to 0.2 eV.", "r²SCAN+U can choose the wrong magnetic order, or give one to a crystal that really has none.", "A U can give moments to a compound with one d electron that really has none, as it does the metal SrVO₃, and VO₂, whose ions really pair."], "caution": "Some of these results are doubtful; see the notes after them.", "values": {"formation_energy_eV_per_atom": -3.046, "energy_above_hull_meV_per_atom": 62, "band_gap_eV": 0.37, "gap_is_direct": false, "least_direct_gap_eV": 0.41, "density_g_per_cm3": 3.69, "volume_Å3_per_atom": 12.3, "magnetic_order": "ferromagnetic", "kind_of_order_is_decided_in_this_method": false, "net_moment_μB_per_formula_unit": 1.0, "dimensions_of_bonding": 3, "is_polar": false, "nearest_neighbours_Å": {"V–O": 1.77, "Ti–O": 1.89, "Ca–O": 2.31}, "neighbours": {"Ca": "9 O (7 at 2.31 to 2.59 and 2 at 3.23 Å) and 1 V at 3.19 Å [2 more O at 3.73 Å]", "Ti": "6 O (2 at 1.89 and 4 at 2.00 Å) [TiO₆ octahedron, angles 86 to 94°]", "V": "4 O (2 at 1.77 and 2 at 1.79 Å) [VO₄ tetrahedron, angles 100 to 119°]", "O1": "2 Ti at 1.89 Å (143° apart) and 1 Ca at 2.31 Å", "O2": "1 V at 1.79 Å, 1 Ti at 2.00 Å (V–O–Ti 129°) and 2 Ca at 2.45 and 2.59 Å", "O3": "1 V at 1.77 Å, 1 Ti at 2.00 Å (V–O–Ti 135°) and 2 Ca at 2.46 and 3.23 Å"}, "shortest_distances_of_other_pairs_Å": {"Ca–Ti": 3.42, "Ti–V": 3.42, "Ti–Ti": 3.58}, "lowest_mixture_of_other_formulas": [{"formula": "CaTi2O5", "space_group": "Pbam", "share_of_atoms": 0.5, "formation_energy_eV_per_atom": -3.401, "structure_is_by_analogy": true}, {"formula": "CaV2O5", "space_group": "Pmmn", "share_of_atoms": 0.5, "formation_energy_eV_per_atom": -2.814, "structure_is_from": "the Materials Project"}], "energy_above_that_mixture_meV_per_atom": 62}, "structure": {"cell": {"a": 6.591, "b": 9.026, "c": 7.164, "beta": 112.54}, "sites": [["Ca", "4e", 0, 0.3231, 0.25], ["Ti", "4a", 0, 0, 0], ["V", "4e", 0, 0.6766, 0.25], ["O", "4e", 0, 0.0673, 0.25], ["O", "8f", 0.0999, 0.2045, 0.6036], ["O", "8f", 0.1833, 0.449, 0.9229]], "relaxed_in": "r²SCAN+U (U = 1.4 eV on Ti and 1 eV on V)", "before_relaxation": {"source": "a calculated one from the Alexandria database", "space_group": "C2/c", "cell": {"a": 6.721, "b": 9.107, "c": 7.281, "beta": 113.08}, "sites": [["Ca", "4e", 0, 0.3201, 0.25], ["Ti", "4a", 0, 0, 0], ["V", "4e", 0, 0.6759, 0.25], ["O", "4e", 0, 0.0637, 0.25], ["O", "8f", 0.0965, 0.2057, 0.5992], ["O", "8f", 0.186, 0.4521, 0.92]]}}, "notes_on_the_results": {"notes": ["The lowest orders that were compared lie within 1 meV per magnetic atom of each other, so in this method the crystal would order only below about 10 K, if at all, unless other pairs of spins couple more strongly.", "In a separate calculation of its elastic constants at 0 K, a strain lowered the structure's energy, so it came out mechanically unstable. These values are for it undistorted.", "Through its 9 O, Ca shares edges with 4 Ca, 4 Ti and 3 V, and corners with 2 Ti and 2 V. Through its 6 O, Ti shares edges with 4 Ca, and corners with 2 Ca, 2 Ti (Ti–O–Ti 143°) and 4 V. Through its 4 O, V shares edges with 3 Ca, and corners with 2 Ca and 4 Ti.", "The magnetic order is undecided, since the lowest states are too close to rank with confidence.", "The gap depends on the order: in r²SCAN+U and on the same k-points, another state, with opposed spins and no net moment, has a gap that is 0.40 eV wider.", "Occupations of the d shells' natural orbitals, out of 1 for each spin, with U = 1.4 eV on Ti and 1 eV on V: Ti, majority 0.31, 0.29, 0.18, 0.17, 0.15 and minority 0.30, 0.26, 0.18, 0.16, 0.13; V, majority 0.96, 0.33, 0.29, 0.27, 0.26 and minority 0.29, 0.27, 0.25, 0.22, 0.14.", "The electrons with a U may settle in several states, and this is the lowest that a search found in this cell.", "The band gap is indirect, from the zone-boundary point k = (0, 1, 0) to Γ. Both edges of the gap belong to the majority spin. The least direct gap within one spin lies at Γ. Here k is in the reciprocal axes of the conventional cell."]}, "run_times": {"relaxation_and_ground_state": ["The learned potential PET-OMat, first guess at the structure, which DFT may not use (16 atoms): 9 s on 4 vCPUs (Intel Xeon).", "r²SCAN+U single point (16 atoms, 48 k-points, spin-polarised): 21 s on 4 vCPUs (AMD EPYC).", "r²SCAN+U search for the lowest filling of the orbitals, 2 runs (16 atoms, 18 k-points, spin-polarised, light settings): 13 to 51 s each on 4 vCPUs (AMD EPYC).", "r²SCAN+U single point, 4 runs (16 atoms): from 13 s (100 k-points, light settings) to 19 s (48 k-points, spin-polarised) on 4 vCPUs (AMD EPYC), summing to 59 s.", "r²SCAN+U single point, 17 runs (spin-polarised): from 8 s (16 atoms, 96 k-points, light settings) to 32 s (32 atoms, 60 k-points, light settings) on 16 vCPUs (AMD EPYC), summing to 5.4 min.", "r²SCAN+U relaxation (16 atoms, 100 k-points, spin-polarised, 7 steps): 21 s on 16 vCPUs (AMD EPYC).", "r²SCAN+U single point with band energies, 2 runs (16 atoms, 192 k-points, spin-polarised): 17 s (bands at 10 k-points) and 26 s (bands at 189 k-points) on 16 vCPUs (AMD EPYC).", "Together these used 1.9 vCPU-hours."]}}